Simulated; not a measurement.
{"formula": "Cu2HgGeTe2Se2", "space_group": "C2", "property": "Seebeck coefficient against doping and temperature", "of": {"carriers": "electrons"}, "method": {"name": "Boltzmann equation at a constant relaxation time, on HSE06's bands with spin–orbit coupling, as our own script fitted them to its levels and r²SCAN's", "program": "The DFT code and BoltzTraP2 26.3.1", "known_error": "In our tests on five undoped semimetals at 300 K, it had the wrong sign in two, and missed the measured coefficients by 8 to 79 μV/K, while it gave another, Fe₂VAl, a false gap of about 1 eV. In later tests with the DFT code on ScAs and WSi₂, whose bands overlap by over 1 eV, it had the right signs, and missed their small coefficients by up to 7 μV/K. In our tests on 16 doped crystals with gaps under 1 eV in r²SCAN, it missed 66 measured coefficients by 20 μV/K in the median, and nine in ten by under 70."}, "notes": ["BoltzTraP2 interpolated the bands from 467 k-points that symmetry leaves distinct, and misses further points near the edges by about 5 meV.", "The undoped values hang on the gap, and the coefficient above all on the assumption that electrons and holes have the same relaxation time. At 300 K they hold only for a perfect crystal, since a real one's defects can outnumber so few carriers.", "Each mass is that of one parabolic band with as many electrons and the same conductivity or Seebeck coefficient. Those are of the electrons alone, and count the undoped crystal's own among them.", "The values without an axis are for grains of all orientations side by side. In so low a symmetry the axes are the conductivity's principal ones, which are found anew at each doping and temperature.", "While one sign of carrier conducts, the coefficient depends on how the relaxation time changes with energy, and not on its length. The second set of values has scattering in proportion to the density of states, which in doped crystals missed measurements by more, nearly always falling short, and sometimes had the wrong sign.", "Doping only moves the Fermi level in the static crystal's bands, which is crude at 10²¹ per cm³. Phonon drag and polarons are left out, and whether the crystal can be so doped or so heated isn't calculated.", "The remaining notes are on the crystal's structure and ground state.", "r²SCAN+rVV10 puts Cu's and Ag's filled d levels too high, so such a compound's gap is typically 0.6 to 1.1 eV too narrow, and can close."], "caution": "Some of these results are doubtful; see the notes after them.", "structure": {"cell": {"a": 12.838, "b": 5.965, "c": 5.95, "beta": 116.75}, "sites": [["Cu", "4c", 0.2498, 0, 0.2773], ["Hg", "2a", 0, 0.5035, 0], ["Ge", "2b", 0, 0.0315, 0.5], ["Te", "4c", 0.1416, 0.7773, 0.8699], ["Se", "4c", 0.134, 0.2424, 0.3976]], "relaxed_in": "r²SCAN+rVV10", "starting_structure": "a calculated one from the Open Quantum Materials Database"}, "values": {"net_doping_per_cm3": [1e+18, 1e+19, 1e+20, 1e+21], "seebeck_coefficient_microvolt_per_K": {"300 K": [-164, -106, -49, null], "600 K": [-310, -194, -94, null], "900 K": [-223, -255, -133, null]}, "seebeck_coefficient_with_scattering_by_density_of_states_microvolt_per_K": {"300 K": [-96, 27, -16, null], "600 K": [-188, -34, -24, null], "900 K": [-184, -96, -30, null]}, "seebeck_coefficient_by_axis_microvolt_per_K": {"best conducting": {"300 K": [-158, -108, -49, null], "600 K": [-314, -197, -95, null], "900 K": [-231, -263, -135, null]}, "second": {"300 K": [-165, -110, -49, null], "600 K": [-320, -200, -94, null], "900 K": [-226, -257, -133, null]}, "third": {"300 K": [-171, -99, -48, null], "600 K": [-296, -186, -93, null], "900 K": [-210, -242, -131, null]}}, "conductivity_over_relaxation_time_1e18_per_ohm_m_s": {"300 K": [0.35, 2.2, 14, null], "600 K": [0.26, 1.9, 13, null], "900 K": [0.56, 1.7, 12, null]}, "conductivity_over_relaxation_time_by_axis_1e18_per_ohm_m_s": {"best conducting": {"300 K": [0.36, 2.3, 15, null], "600 K": [0.27, 2.0, 14, null], "900 K": [0.58, 1.8, 14, null]}, "second": {"300 K": [0.36, 2.3, 15, null], "600 K": [0.26, 2.0, 14, null], "900 K": [0.57, 1.8, 13, null]}, "third": {"300 K": [0.34, 2.0, 12, null], "600 K": [0.25, 1.7, 11, null], "900 K": [0.53, 1.5, 11, null]}}, "undoped_seebeck_coefficient_microvolt_per_K": {"300 K": -418, "600 K": -236, "900 K": -178}, "undoped_seebeck_coefficient_with_scattering_by_density_of_states_microvolt_per_K": {"300 K": -592, "600 K": -292, "900 K": -197}, "undoped_seebeck_coefficient_by_axis_microvolt_per_K": {"best conducting": {"300 K": -313, "600 K": -157, "900 K": -189}, "second": {"300 K": -438, "600 K": -248, "900 K": -130}, "third": {"300 K": -534, "600 K": -313, "900 K": -219}}, "undoped_conductivity_over_relaxation_time_1e18_per_ohm_m_s": {"300 K": 0.00094, "600 K": 0.079, "900 K": 0.49}, "undoped_conductivity_over_relaxation_time_by_axis_1e18_per_ohm_m_s": {"best conducting": {"300 K": 0.0011, "600 K": 0.084, "900 K": 0.51}, "second": {"300 K": 0.00096, "600 K": 0.081, "900 K": 0.5}, "third": {"300 K": 0.00081, "600 K": 0.073, "900 K": 0.46}}, "undoped_carriers_of_each_sign_per_cm3": {"300 K": 2100000000000000.0, "600 K": 2.6e+17, "900 K": 2.2e+18}, "fermi_level_above_the_conduction_band_bottom_eV": {"300 K": [0.03, 0.15, 0.33, null], "600 K": [-0.03, 0.11, 0.31, null], "900 K": [-0.07, 0.04, 0.29, null]}, "conductivity_mass_in_electron_masses": {"300 K": [0.08, 0.13, 0.2, null], "600 K": [0.12, 0.15, 0.21, null], "900 K": [0.16, 0.17, 0.23, null]}, "seebeck_mass_in_electron_masses": {"300 K": [0.07, 0.18, 0.35, null], "600 K": [0.14, 0.21, 0.36, null], "900 K": [0.23, 0.26, 0.37, null]}, "highest_power_factor_over_relaxation_time_1e10_W_per_m_K2_s": {"300 K": 3.6, "600 K": 12, "900 K": 22}, "doping_at_that_power_factor_per_cm3": {"300 K": 4e+19, "600 K": 8e+19, "900 K": 1e+20}, "seebeck_coefficient_at_that_power_factor_microvolt_per_K": {"300 K": -77, "600 K": -102, "900 K": -118}, "with_a_coefficient_of_at_least_100_microvolt_per_K": {"highest_power_factor_over_relaxation_time_1e10_W_per_m_K2_s": {"300 K": 3.1}, "doping_at_that_power_factor_per_cm3": {"300 K": 2e+19}, "seebeck_coefficient_at_that_power_factor_microvolt_per_K": {"300 K": -100}}, "gap_of_these_bands_eV": 0.34}, "ground_state": {"method": "r²SCAN+rVV10", "program": "dft", "energy_above_hull_meV_per_atom": 20, "magnetic_order": "none"}, "notes_on_the_results": {"notes": ["The bands are r²SCAN's, corrected by a fit to HSE06's own levels at 61 k-points. Near the edges the fit misses a point that is left out of it by about 21 meV, on average.", "The bands have a gap of 0.34 eV, against an overlap of 0.04 eV in r²SCAN with spin–orbit coupling. HSE06 was made self-consistent on a thin k-mesh, which can widen a narrow gap by about 0.05 eV.", "Within 0.3 eV of their bottom, the conduction bands have minima at Γ (one valley) and at the zone-boundary point k = (0.5, 0.5, −0.5) (2 valleys, 0.15 eV higher). Here k is in the reciprocal axes of the conventional cell. Near the valence band's top the fit misses one of HSE06's own levels by 64 meV. Valleys with a barrier of under 15 meV between them count as one.", "If the real crystal has a gap, even HSE06 may leave it too narrow or closed, since the structure was relaxed without one, which can move the bonds that set it.", "The undoped crystal's own electrons and holes change the coefficient by 10 μV/K or more up to 10¹⁸ per cm³ at 600 K and up to 10¹⁹ at 900 K, and the second set's often at heavier doping and lower temperature too. Those values hang on the gap, and on giving electrons and holes the same relaxation time.", "A null Seebeck coefficient at one doping is where the Fermi level would lie over 0.5 eV beyond the gap, which wasn't calculated.", "The highest power factor is sought among the dopings of 10¹⁷ to 10²¹ per cm³ that give the coefficient the carriers' own sign, and leave the Fermi level within 0.5 eV of the gap. At 300 K its coefficient is under 100 μV/K in size, so the carriers' own conduction of heat would leave a poor thermoelectric."]}, "run_times": {"this_property": ["r²SCAN single point (8 atoms, 48 k-points): 11 s on 4 vCPUs (AMD EPYC).", "r²SCAN single point (8 atoms, 432 k-points): 17 s on 16 vCPUs (AMD EPYC).", "r²SCAN single point with band energies (8 atoms, 216 k-points, bands at 282 k-points): 35 s on 16 vCPUs (AMD EPYC).", "r²SCAN single point with band energies, 2 runs (8 atoms, 216 k-points): 27 s (bands at 5 k-points) and 29 s (bands at 15 k-points) on 4 vCPUs (AMD EPYC).", "r²SCAN+SOC single point with band energies, 10 runs (8 atoms, 245 k-points): from 42 s (bands at 7 k-points) to 90 s (bands at 65 k-points) on 16 vCPUs (AMD EPYC), summing to 11 min.", "Gaussian-process model of a hybrid's correction to the bands, 5 runs: 2 to 3 s each on 4 vCPUs, summing to 13 s.", "HSE06+SOC single point with band energies, 2 runs (8 atoms, 16 k-points, light settings): 3.6 min (bands at 12 k-points) and 4.8 min (bands at 18 k-points) on 16 vCPUs (AMD EPYC).", "HSE06+SOC single point with band energies, 2 runs (8 atoms, 16 k-points, bands at 12 k-points, light settings): 2.3 to 2.5 min each on 16 vCPUs (AMD EPYC).", "BoltzTraP2, band interpolation and Boltzmann transport (8 atoms, 10 bands, 467 irreducible k-points): 22 s on 4 vCPUs (Intel Xeon).", "BoltzTraP2, band interpolation and search for valleys (8 atoms, 10 bands, 467 irreducible k-points): 19 s on 4 vCPUs (Intel Xeon).", "Together these used 6.8 vCPU-hours."]}}